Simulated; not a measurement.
{"formula": "HgCdTe2", "space_group": "P-4m2", "property": "band gap under pressure", "method": {"name": "r²SCAN+rVV10, from cells of slightly less and more volume with the shape and atoms relaxed, at 0 K", "program": "dft", "known_error": "In our tests of r²SCAN on nine mostly stiff crystals without moments, the gap's dE/d ln V was on average 1.0 eV from the measured one and its dE/dP 7 meV per GPa, though a soft crystal's error per GPa can be many times that."}, "notes": ["The remaining notes are on the crystal's structure and ground state.", "The ground state's two gaps alone don't show whether spin–orbit coupling has inverted the bands.", "With spin–orbit coupling a gap in r²SCAN+rVV10 is usually too narrow, unless the bands are inverted, so it needn't be nearer the real one than the gap without."], "caution": "Some of these results are doubtful; see the notes after them.", "values": {"gap_slope_with_pressure_meV_per_GPa": 63.1, "gap_slope_with_log_volume_eV": -2.71, "least_direct_gap_slope_with_log_volume_eV": -2.71, "hydrostatic_bulk_modulus_GPa": 43.0}, "structure": {"cell": {"a": 4.615, "c": 6.511}, "sites": [["Hg", "1a", 0, 0, 0], ["Cd", "1c", 0.5, 0.5, 0.5], ["Te", "2g", 0, 0.5, 0.2511]], "relaxed_in": "r²SCAN+rVV10", "starting_structure": "an ordered model of a disordered alloy, made by putting other elements into a structure from the Materials Project or the Crystallography Open Database and relaxing it with the learned potential PET-OMat"}, "ground_state": {"method": "r²SCAN+rVV10", "program": "dft", "energy_above_hull_meV_per_atom": 5, "band_gap_eV": 0.3, "band_gap_with_spin_orbit_eV": 0.06, "magnetic_order": "none"}, "notes_on_the_results": {"notes": ["With 1% less and more volume (steps of 0.01 in ln V), and the shape and atoms relaxed, the pressure changes by +0.44 and −0.42 GPa, which is a bulk modulus of 43.0 GPa. Each 1% of volume changes a by 0.33% and c by 0.33%.", "The r²SCAN+rVV10 gap changes by +27 meV when squeezed and by −27 meV when stretched, so dE/d ln V is −2.71 eV and dE/dP is 63.1 meV per GPa.", "The gap stays direct, so the least direct gap has nearly the same slope.", "Spin–orbit coupling more than halves the gap in r²SCAN+rVV10, so these values, which leave it out, may be far off.", "The remaining notes are on the crystal's structure and ground state.", "In r²SCAN+rVV10, a gap as narrow as this crystal's is often half the real one, or less."]}, "run_times": {"this_property": ["r²SCAN+rVV10 relaxation in a fixed cell, 5 runs (4 atoms, 256 k-points): from 9 s (1 step) to 12 s (2 steps) on 4 vCPUs (AMD EPYC), summing to 50 s.", "r²SCAN+rVV10 single point with band energies, 3 runs (4 atoms, 150 k-points, bands at 42 k-points): 8 to 9 s each on 4 vCPUs (AMD EPYC), summing to 26 s.", "Together these used 5.1 vCPU-minutes."]}}